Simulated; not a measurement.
{"formula": "GeSbS", "space_group": "Pnna", "property": "Seebeck coefficient against doping and temperature", "of": {"carriers": "holes"}, "method": {"name": "Boltzmann equation at a constant relaxation time, on r²SCAN's bands with spin–orbit coupling and without rVV10", "program": "The DFT code and BoltzTraP2 26.3.1", "known_error": "In our only tests with gaps over 1 eV in r²SCAN, on three oxides and TiCoSb, whose gaps reach 2.2 eV, it fell short of all 14 measured coefficients, typically by a third. Our checks add no k-points between the lines that a note describes, so a value can occasionally be off by several times what they show, above all where many bands cross near an edge, as in a supercell."}, "notes": ["Each mass is that of one parabolic band with as many holes and the same conductivity or Seebeck coefficient.", "The values without an axis are for grains of all orientations side by side.", "While one sign of carrier conducts, the coefficient depends on how the relaxation time changes with energy, and not on its length. The second set of values has scattering in proportion to the density of states, which in doped crystals missed measurements by more, nearly always falling short, and sometimes had the wrong sign.", "Doping only moves the Fermi level in the static crystal's bands, which is crude at 10²¹ per cm³. Phonon drag and polarons are left out, and whether the crystal can be so doped or so heated isn't calculated.", "The remaining notes are on the crystal's structure and ground state.", "The gap in r²SCAN+rVV10 is typically 20 to 30% too narrow, by our tests."], "caution": "Some of these results are doubtful; see the notes after them.", "structure": {"cell": {"a": 5.291, "b": 10.404, "c": 12.58}, "sites": [["Ge", "4c", 0.25, 0, 0.2489], ["Ge", "4d", 0.6685, 0.25, 0.25], ["Sb", "8e", 0.0779, 0.6053, 0.8856], ["S", "8e", 0.077, 0.6405, 0.3646]], "relaxed_in": "r²SCAN+rVV10", "starting_structure": "a guess, made by putting other elements into a known structure and scaling its cell"}, "values": {"net_doping_per_cm3": [1e+18, 1e+19, 1e+20, 1e+21], "seebeck_coefficient_microvolt_per_K": {"300 K": [630, 434, 252, 108], "600 K": [740, 542, 346, 159], "900 K": [777, 580, 382, 186]}, "seebeck_coefficient_with_scattering_by_density_of_states_microvolt_per_K": {"300 K": [511, 314, 130, 46], "600 K": [653, 455, 263, 116], "900 K": [723, 529, 333, 159]}, "seebeck_coefficient_by_axis_microvolt_per_K": {"a": {"300 K": [641, 444, 260, 105], "600 K": [740, 542, 345, 156], "900 K": [774, 577, 379, 182]}, "b": {"300 K": [633, 437, 257, 121], "600 K": [752, 554, 358, 171], "900 K": [788, 591, 393, 197]}, "c": {"300 K": [620, 424, 242, 97], "600 K": [727, 529, 333, 147], "900 K": [766, 569, 371, 176]}}, "conductivity_over_relaxation_time_1e18_per_ohm_m_s": {"300 K": [0.018, 0.18, 1.6, 11], "600 K": [0.011, 0.11, 1.1, 9.5], "900 K": [0.0092, 0.091, 0.91, 8.2]}, "conductivity_over_relaxation_time_by_axis_1e18_per_ohm_m_s": {"a": {"300 K": [0.015, 0.15, 1.4, 10], "600 K": [0.0097, 0.097, 0.95, 8.1], "900 K": [0.0077, 0.077, 0.76, 6.9]}, "b": {"300 K": [0.02, 0.19, 1.8, 13], "600 K": [0.013, 0.13, 1.3, 11], "900 K": [0.011, 0.11, 1.1, 10]}, "c": {"300 K": [0.02, 0.2, 1.8, 11], "600 K": [0.011, 0.11, 1.1, 8.9], "900 K": [0.0086, 0.086, 0.84, 7.4]}}, "undoped_seebeck_coefficient_microvolt_per_K": {"900 K": -624}, "undoped_seebeck_coefficient_with_scattering_by_density_of_states_microvolt_per_K": {"900 K": -821}, "undoped_seebeck_coefficient_by_axis_microvolt_per_K": {"a": {"900 K": -601}, "b": {"900 K": -570}, "c": {"900 K": -694}}, "undoped_conductivity_over_relaxation_time_1e18_per_ohm_m_s": {"900 K": 0.00061}, "undoped_conductivity_over_relaxation_time_by_axis_1e18_per_ohm_m_s": {"a": {"900 K": 0.0005}, "b": {"900 K": 0.00065}, "c": {"900 K": 0.00067}}, "undoped_carriers_of_each_sign_per_cm3": {"900 K": 1.3e+16}, "fermi_level_below_the_valence_band_top_eV": {"300 K": [-0.12, -0.06, 0.01, 0.09], "600 K": [-0.32, -0.2, -0.08, 0.06], "900 K": [-0.53, -0.35, -0.17, 0.02]}, "conductivity_mass_in_electron_masses": {"300 K": [1.6, 1.6, 1.7, 2.5], "600 K": [2.5, 2.5, 2.5, 3.0], "900 K": [3.1, 3.1, 3.1, 3.4]}, "seebeck_mass_in_electron_masses": {"300 K": [2.9, 2.9, 3.2, 4.0], "600 K": [3.4, 3.4, 3.4, 3.3], "900 K": [3.0, 3.0, 3.0, 2.8]}, "highest_power_factor_over_relaxation_time_1e10_W_per_m_K2_s": {"300 K": 15, "600 K": 24, "900 K": 29}, "doping_at_that_power_factor_per_cm3": {"300 K": 5e+20, "600 K": 8e+20, "900 K": 1e+21}, "seebeck_coefficient_at_that_power_factor_microvolt_per_K": {"300 K": 149, "600 K": 177, "900 K": 186}, "gap_of_these_bands_eV": 1.65}, "ground_state": {"method": "r²SCAN+rVV10", "program": "dft", "energy_above_hull_meV_per_atom": 15, "magnetic_order": "none"}, "notes_on_the_results": {"notes": ["The bands have a gap of 1.65 eV, against a gap of 1.68 eV without spin–orbit coupling.", "The sums count the calculated bands' states within 1.2 eV of the band edges, with BoltzTraP2's limit on the Fermi function's argument (fd._FD_XMAX) set to 60. For the second set, our script finds the mean squared velocity at each energy in bins of 0.005 meV, on up to eight randomly shifted k-meshes.", "BoltzTraP2 interpolated the bands from 1,130 k-points that symmetry leaves distinct, and misses further points near the edges by about 1 meV. The crystal's lattice planes lie up to 12.6 Å apart, so each k-point near a band edge was put on a line of 16 across the zone, at right angles to those planes. As a check, the sums were repeated with lines of half as many, and with a Fourier series that is smoother from one line to the next, each time with other random shifts. That changes the given tables of Seebeck coefficients and conductivities by 1% or less, with a coefficient's size taken as at least 86 μV/K and at most 500.", "The undoped values hang on the gap, and the coefficient above all on the assumption that electrons and holes have the same relaxation time. At 900 K they hold only for a perfect crystal, since a real one's defects can outnumber so few carriers. At 300 and 600 K so few carriers cross the gap that they aren't given.", "The highest power factor is sought among the dopings of 10¹⁷ to 10²¹ per cm³ that give the coefficient the carriers' own sign, and leave the Fermi level within 0.5 eV of the gap. At 900 K it is still rising at one of those limits."]}, "run_times": {"this_property": ["r²SCAN single point (24 atoms, 16 k-points): 19 s on 4 vCPUs (AMD EPYC).", "r²SCAN single point (24 atoms, 60 k-points): 14 s on 16 vCPUs (AMD EPYC).", "r²SCAN single point with band energies, 3 runs (24 atoms, 16 k-points): from 12 s (bands at 10 k-points) to 18 s (bands at 45 k-points) on 16 vCPUs (AMD EPYC), summing to 44 s.", "r²SCAN+SOC single point with band energies, 5 runs (24 atoms, 16 k-points): from 24 s (bands at 18 k-points) to 4.1 min (bands at 128 k-points) on 16 vCPUs, summing to 11 min.", "r²SCAN+SOC single point with band energies, 6 runs (24 atoms, 16 k-points): from 2.2 min to 7.2 min (both of those: bands at 126 k-points) on 16 vCPUs (Intel Xeon), summing to 27 min.", "BoltzTraP2, band interpolation and Boltzmann transport, 3 runs (24 atoms, 23 bands): from 21 s (1,130 irreducible k-points) to 23 s (605 irreducible k-points) on 4 vCPUs, summing to 66 s.", "Together these used 10 vCPU-hours."]}}